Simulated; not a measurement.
{"formula": "Mo3Ga", "space_group": "Pm-3n", "property": "optical response and colour of a metal", "method": {"name": "r²SCAN", "program": "dft", "known_error": "In our tests on 21 metals, its reflectance near 633 nm missed the measured one by 4 percentage points in the median, but by 19 to 28 in copper, TiN and AuAl₂, and in an earlier test by 38 in VN."}, "notes": ["The spectrum is that of independent particles, without local fields or spin–orbit coupling. The free electrons' damping isn't calculated, but taken as 0.1 eV. The transitions between bands are smeared by 0.1 eV, and their lifetimes, which would smooth peaks and dips, are left out.", "A reflectance is a flat surface's at normal incidence, and the colour is that of its mirror reflection in daylight. They and ε are means over polarisations. The film is free-standing and has that mean ε, and the sunlight is AM1.5G. The sphere is far smaller than the wavelength, and a value for a range is a mean over photon energy.", "The lowest plasmon is taken as the first energy at which ε₁ rises through zero with an ε₂ under 2, or under 5 if that zero is sharp. The strongest peak of energy loss can lie far higher. Over 8 eV ε₁ often grazes zero, so the plasmon can be many eV wide, and another zero could have counted. Its energy hasn't been tested against measurement."], "structure": {"cell": {"a": 4.939}, "sites": [["Mo", "6c", 0.25, 0, 0.5], ["Ga", "2a", 0, 0, 0]], "relaxed_in": "r²SCAN", "starting_structure": "a measured one from the Crystallography Open Database"}, "values": {"unscreened_plasma_energy_of_free_electrons_eV": 4.34, "lowest_plasmon_eV": 22.1, "interband_onset_eV": null, "reflectance_percent": {"450 nm": 58, "550 nm": 59, "633 nm": 58, "650 nm": 58}, "permittivity_at_633_nm": {"ε1": 5.7, "ε2": 32}, "interband_ε2": {"0.5 eV": 51, "0.75 eV": 66, "1 eV": 49, "1.25 eV": 44, "1.5 eV": 42, "2 eV": 32, "3 eV": 26, "5 eV": 12}, "colour_CIELAB": {"L*": 81, "a*": -1, "b*": 1, "C*": 2}, "sunlight_absorbed_by_an_opaque_piece_percent": 38, "daylight_through_a_10_nm_film_percent": 13, "absorption_of_a_small_sphere_in_water_um2_per_um3": {"400 to 700 nm": 8.8, "700 to 1350 nm": 3.3}, "mean_interband_ε2_from_800_to_2500_nm": 51}, "ground_state": {"method": "r²SCAN", "program": "dft", "energy_above_hull_meV_per_atom": 0, "magnetic_order": "none"}, "notes_on_the_results": {"notes": ["The mean ε₁ first rises through zero at 0.55 eV, but with an ε₂ of 64 that is too damped to count as a plasmon. The lowest zero that is sharp, or has little loss, is the plasmon at 22.10 eV.", "The mean ε₂ of the transitions between bands is already over 1 at 0.3 eV, the lowest energy that is looked at, so no onset is given. A clear window, in which it stays under 1 just above the plasmon, is looked for only where the plasmon lies under 5 eV.", "The absorption of a small sphere of it in water has no strong, clear peak between 0.5 and 5 eV, but rises to 40 μm² per μm³ by 5 eV. The sphere's plasmon needs ε₁ near −3.5 and a small ε₂."]}, "run_times": {"this_property": ["r²SCAN single point with independent-particle optics (8 atoms, 500 k-points, 68 empty bands): 3.7 min on 4 vCPUs (Intel Xeon)."]}}